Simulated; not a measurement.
{"series": "Responses to fields and strains: Hf0.75Zr0.25O2 with 1 X on cation sites and 1 anion vacancy, in a cell of 32 formula units, stress-free", "what_changes": "the element X", "about": "These values are gathered from the members' own records, and the series may have further members that aren't given here. A pair of members is compared in the methods that have both. The methods disagree on it if two put it in opposite orders, each by more than any stated margin, and it's otherwise too close to tell if one is within that margin. Signs are counted likewise. A percentage is null where the mean size is within the margin. Agreement between methods doesn't show that they're right.", "quantities": [{"quantity": "the polar phase's mean static permittivity", "methods_and_checks": ["DFT, for one domain at 0 K, from structures that the learned potential PET-MAD proposed. Each functional has its own relaxations. Against measurements, the static permittivity of stress-free cells in r²SCAN+rVV10 had errors of −31 to +145% (8 values) in HfO2 and its alloys and −11 to +27% (6 values) in ZrO2 and its alloys."], "members": [{"member": "Sr", "r²SCAN+rVV10": 22.0, "r²SCAN": 22.7, "PBEsol": 23.3, "LDA": 22.0, "HSE06": 21.9}, {"member": "Mg", "r²SCAN+rVV10": 21.7, "r²SCAN": 22.4, "PBEsol": 23.0, "LDA": 21.8, "HSE06": 21.6}, {"member": "Ca", "r²SCAN+rVV10": 21.8, "r²SCAN": 22.5, "PBEsol": 23.2, "LDA": 21.9, "HSE06": 21.7}, {"member": "Ba", "r²SCAN+rVV10": 22.2, "r²SCAN": 23.0, "PBEsol": 23.5, "LDA": 22.2, "HSE06": 22.2}], "agreement": {"margin": 0.2, "all methods": {"on_each_member's_sign": {"agree": 4, "disagree": 0}, "on_each_pair's_order": {"agree": 2, "disagree": 0, "too_close_to_tell": 4}}, "r²SCAN against r²SCAN+rVV10": {"on_each_member's_sign": {"agree": 4, "disagree": 0}, "on_each_pair's_order": {"agree": 3, "disagree": 0, "too_close_to_tell": 3}, "mean_difference": 0.725, "mean_absolute_difference_as_percent_of_the_mean_size": 3.3, "mean_absolute_difference_in_changes_between_members_as_percent_of_their_mean_size": 17.6}, "PBEsol against r²SCAN+rVV10": {"on_each_member's_sign": {"agree": 4, "disagree": 0}, "on_each_pair's_order": {"agree": 3, "disagree": 0, "too_close_to_tell": 3}, "mean_difference": 1.33, "mean_absolute_difference_as_percent_of_the_mean_size": 6.0, "mean_absolute_difference_in_changes_between_members_as_percent_of_their_mean_size": 17.6}, "LDA against r²SCAN+rVV10": {"on_each_member's_sign": {"agree": 4, "disagree": 0}, "on_each_pair's_order": {"agree": 2, "disagree": 0, "too_close_to_tell": 4}, "mean_difference": 0.05, "mean_absolute_difference_as_percent_of_the_mean_size": 0.2, "mean_absolute_difference_in_changes_between_members_as_percent_of_their_mean_size": 23.5}, "HSE06 against r²SCAN+rVV10": {"on_each_member's_sign": {"agree": 4, "disagree": 0}, "on_each_pair's_order": {"agree": 3, "disagree": 0, "too_close_to_tell": 3}, "mean_difference": -0.075, "mean_absolute_difference_as_percent_of_the_mean_size": 0.3, "mean_absolute_difference_in_changes_between_members_as_percent_of_their_mean_size": 17.6}}}, {"quantity": "the polar phase's e33, in C/m²", "methods_and_checks": ["DFT, for one domain at 0 K, from structures that the learned potential PET-MAD proposed. Each functional has its own relaxations. Signs are for an axis along the polarisation, as counted from the fluorite structure. This quantity wasn't checked against measurements in HfO2 or ZrO2."], "members": [{"member": "Sr", "r²SCAN+rVV10": -1.47, "r²SCAN": -1.31, "PBEsol": -1.37, "LDA": -1.56, "HSE06": -1.28}, {"member": "Mg", "r²SCAN+rVV10": -1.29, "r²SCAN": -1.18, "PBEsol": -1.23, "LDA": -1.39, "HSE06": -1.19}, {"member": "Ca", "r²SCAN+rVV10": -1.36, "r²SCAN": -1.2, "PBEsol": -1.27, "LDA": -1.44, "HSE06": -1.17}, {"member": "Ba", "r²SCAN+rVV10": -1.49, "r²SCAN": -1.34, "PBEsol": -1.41, "LDA": -1.62, "HSE06": -1.32}], "agreement": {"margin": 0.015, "all methods": {"on_each_member's_sign": {"agree": 4, "disagree": 0}, "on_each_pair's_order": {"agree": 5, "disagree": 1}}, "r²SCAN against r²SCAN+rVV10": {"on_each_member's_sign": {"agree": 4, "disagree": 0}, "on_each_pair's_order": {"agree": 6, "disagree": 0}, "mean_difference": 0.145, "mean_absolute_difference_as_percent_of_the_mean_size": 10.3, "mean_absolute_difference_in_changes_between_members_as_percent_of_their_mean_size": 22.5}, "PBEsol against r²SCAN+rVV10": {"on_each_member's_sign": {"agree": 4, "disagree": 0}, "on_each_pair's_order": {"agree": 6, "disagree": 0}, "mean_difference": 0.0825, "mean_absolute_difference_as_percent_of_the_mean_size": 5.9, "mean_absolute_difference_in_changes_between_members_as_percent_of_their_mean_size": 18.3}, "LDA against r²SCAN+rVV10": {"on_each_member's_sign": {"agree": 4, "disagree": 0}, "on_each_pair's_order": {"agree": 6, "disagree": 0}, "mean_difference": -0.1, "mean_absolute_difference_as_percent_of_the_mean_size": 7.1, "mean_absolute_difference_in_changes_between_members_as_percent_of_their_mean_size": 22.5}, "HSE06 against r²SCAN+rVV10": {"on_each_member's_sign": {"agree": 4, "disagree": 0}, "on_each_pair's_order": {"agree": 5, "disagree": 1}, "mean_difference": 0.163, "mean_absolute_difference_as_percent_of_the_mean_size": 11.6, "mean_absolute_difference_in_changes_between_members_as_percent_of_their_mean_size": 40.8}}}, {"quantity": "the polar phase's d33 with its plane clamped, in pm/V", "methods_and_checks": ["DFT, for one domain at 0 K, from structures that the learned potential PET-MAD proposed. Each functional has its own relaxations. Signs are for an axis along the polarisation, as counted from the fluorite structure. This quantity wasn't checked against measurements in HfO2 or ZrO2."], "members": [{"member": "Sr", "r²SCAN+rVV10": -3.89, "r²SCAN": -3.44, "PBEsol": -3.77, "LDA": -4.16, "HSE06": -3.27}, {"member": "Mg", "r²SCAN+rVV10": -3.27, "r²SCAN": -2.98, "PBEsol": -3.26, "LDA": -3.53, "HSE06": -2.95}, {"member": "Ca", "r²SCAN+rVV10": -3.49, "r²SCAN": -3.07, "PBEsol": -3.39, "LDA": -3.71, "HSE06": -2.92}, {"member": "Ba", "r²SCAN+rVV10": -4.04, "r²SCAN": -3.59, "PBEsol": -3.96, "LDA": -4.42, "HSE06": -3.46}], "agreement": {"margin": 0.05, "all methods": {"on_each_member's_sign": {"agree": 4, "disagree": 0}, "on_each_pair's_order": {"agree": 5, "disagree": 0, "too_close_to_tell": 1}}, "r²SCAN against r²SCAN+rVV10": {"on_each_member's_sign": {"agree": 4, "disagree": 0}, "on_each_pair's_order": {"agree": 6, "disagree": 0}, "mean_difference": 0.403, "mean_absolute_difference_as_percent_of_the_mean_size": 11.0, "mean_absolute_difference_in_changes_between_members_as_percent_of_their_mean_size": 18.8}, "PBEsol against r²SCAN+rVV10": {"on_each_member's_sign": {"agree": 4, "disagree": 0}, "on_each_pair's_order": {"agree": 6, "disagree": 0}, "mean_difference": 0.0775, "mean_absolute_difference_as_percent_of_the_mean_size": 2.1, "mean_absolute_difference_in_changes_between_members_as_percent_of_their_mean_size": 12.9}, "LDA against r²SCAN+rVV10": {"on_each_member's_sign": {"agree": 4, "disagree": 0}, "on_each_pair's_order": {"agree": 6, "disagree": 0}, "mean_difference": -0.282, "mean_absolute_difference_as_percent_of_the_mean_size": 7.7, "mean_absolute_difference_in_changes_between_members_as_percent_of_their_mean_size": 18.1}, "HSE06 against r²SCAN+rVV10": {"on_each_member's_sign": {"agree": 4, "disagree": 0}, "on_each_pair's_order": {"agree": 5, "disagree": 0, "too_close_to_tell": 1}, "mean_difference": 0.523, "mean_absolute_difference_as_percent_of_the_mean_size": 14.2, "mean_absolute_difference_in_changes_between_members_as_percent_of_their_mean_size": 33.6}}}, {"quantity": "the tetragonal phase's mean static permittivity", "methods_and_checks": ["DFT, for one domain at 0 K, from structures that the learned potential PET-MAD proposed. Each functional has its own relaxations. Against measurements, the static permittivity of stress-free cells in r²SCAN+rVV10 had errors of −31 to +145% (8 values) in HfO2 and its alloys and −11 to +27% (6 values) in ZrO2 and its alloys."], "members": [{"member": "Sr", "note": "In every method the tetragonal cell has distorted with the cell's own period, and only 22 to 33% of the Hf and Zr that could have eight bonds keep them. That can halve its permittivity. The tetragonal phase's ions don't respond linearly to fields of ±1 MV/cm in r²SCAN+rVV10, so its linear values may hold only for much smaller ones.", "r²SCAN+rVV10": 31.3, "r²SCAN": 27.7, "PBEsol": 32.4, "LDA": 27.9, "HSE06": 26.8}, {"member": "Mg", "r²SCAN+rVV10": 64.9, "r²SCAN": 94.1, "PBEsol": 73.5, "LDA": 48.3, "HSE06": 78.9}, {"member": "Ca", "note": "Its own record lists a doubt. The tetragonal phase's ions don't respond linearly to fields of ±1 MV/cm in r²SCAN+rVV10, so its linear values may hold only for much smaller ones.", "r²SCAN+rVV10": 59.6, "r²SCAN": 87.5, "PBEsol": 64.5, "LDA": 47.4, "HSE06": 65.6}, {"member": "Ba", "note": "In every method the tetragonal cell has distorted with the cell's own period, and only 55 to 59% of the Hf and Zr that could have eight bonds keep them. That can halve its permittivity.", "r²SCAN+rVV10": 35.2, "r²SCAN": 37.4, "PBEsol": 37.8, "LDA": 35.1, "HSE06": 36.1}], "agreement": {"margin": 0.5, "all methods": {"on_each_member's_sign": {"agree": 4, "disagree": 0}, "on_each_pair's_order": {"agree": 6, "disagree": 0}}, "r²SCAN against r²SCAN+rVV10": {"on_each_member's_sign": {"agree": 4, "disagree": 0}, "on_each_pair's_order": {"agree": 6, "disagree": 0}, "mean_difference": 13.9, "mean_absolute_difference_as_percent_of_the_mean_size": 32.9, "mean_absolute_difference_in_changes_between_members_as_percent_of_their_mean_size": 99.1}, "PBEsol against r²SCAN+rVV10": {"on_each_member's_sign": {"agree": 4, "disagree": 0}, "on_each_pair's_order": {"agree": 6, "disagree": 0}, "mean_difference": 4.3, "mean_absolute_difference_as_percent_of_the_mean_size": 9.0, "mean_absolute_difference_in_changes_between_members_as_percent_of_their_mean_size": 19.8}, "LDA against r²SCAN+rVV10": {"on_each_member's_sign": {"agree": 4, "disagree": 0}, "on_each_pair's_order": {"agree": 6, "disagree": 0}, "mean_difference": -8.08, "mean_absolute_difference_as_percent_of_the_mean_size": 16.9, "mean_absolute_difference_in_changes_between_members_as_percent_of_their_mean_size": 46.6}, "HSE06 against r²SCAN+rVV10": {"on_each_member's_sign": {"agree": 4, "disagree": 0}, "on_each_pair's_order": {"agree": 6, "disagree": 0}, "mean_difference": 4.1, "mean_absolute_difference_as_percent_of_the_mean_size": 13.3, "mean_absolute_difference_in_changes_between_members_as_percent_of_their_mean_size": 48.4}}}, {"quantity": "the monoclinic phase's mean static permittivity", "methods_and_checks": ["DFT, for one domain at 0 K, from structures that the learned potential PET-MAD proposed. Each functional has its own relaxations. Against measurements, the static permittivity of stress-free cells in r²SCAN+rVV10 had errors of −31 to +145% (8 values) in HfO2 and its alloys and −11 to +27% (6 values) in ZrO2 and its alloys."], "members": [{"member": "Sr", "r²SCAN+rVV10": 18.0, "r²SCAN": 18.4, "PBEsol": 19.0, "LDA": 18.0, "HSE06": 17.7}, {"member": "Mg", "r²SCAN+rVV10": 17.5, "r²SCAN": 17.8, "PBEsol": 18.4, "LDA": 17.5, "HSE06": 17.2}, {"member": "Ca", "r²SCAN+rVV10": 17.7, "r²SCAN": 18.1, "PBEsol": 18.6, "LDA": 17.7, "HSE06": 17.4}, {"member": "Ba", "r²SCAN+rVV10": 18.2, "r²SCAN": 18.7, "PBEsol": 19.2, "LDA": 18.2, "HSE06": 18.0}], "agreement": {"margin": 0.2, "all methods": {"on_each_member's_sign": {"agree": 4, "disagree": 0}, "on_each_pair's_order": {"agree": 4, "disagree": 0, "too_close_to_tell": 2}}, "r²SCAN against r²SCAN+rVV10": {"on_each_member's_sign": {"agree": 4, "disagree": 0}, "on_each_pair's_order": {"agree": 4, "disagree": 0, "too_close_to_tell": 2}, "mean_difference": 0.4, "mean_absolute_difference_as_percent_of_the_mean_size": 2.2, "mean_absolute_difference_in_changes_between_members_as_percent_of_their_mean_size": 25.0}, "PBEsol against r²SCAN+rVV10": {"on_each_member's_sign": {"agree": 4, "disagree": 0}, "on_each_pair's_order": {"agree": 4, "disagree": 0, "too_close_to_tell": 2}, "mean_difference": 0.95, "mean_absolute_difference_as_percent_of_the_mean_size": 5.3, "mean_absolute_difference_in_changes_between_members_as_percent_of_their_mean_size": 16.7}, "LDA against r²SCAN+rVV10": {"on_each_member's_sign": {"agree": 4, "disagree": 0}, "on_each_pair's_order": {"agree": 4, "disagree": 0, "too_close_to_tell": 2}, "mean_difference": 0.0, "mean_absolute_difference_as_percent_of_the_mean_size": 0.0, "mean_absolute_difference_in_changes_between_members_as_percent_of_their_mean_size": 0.0}, "HSE06 against r²SCAN+rVV10": {"on_each_member's_sign": {"agree": 4, "disagree": 0}, "on_each_pair's_order": {"agree": 4, "disagree": 0, "too_close_to_tell": 2}, "mean_difference": -0.275, "mean_absolute_difference_as_percent_of_the_mean_size": 1.5, "mean_absolute_difference_in_changes_between_members_as_percent_of_their_mean_size": 12.5}}}]}